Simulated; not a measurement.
{"formula": "MgCoNi", "space_group": "Amm2", "property": "magnetic ground state among collinear orders", "method": {"name": "r²SCAN", "program": "dft", "known_error": "On metals of V to Ni other than oxides and halides in our tests, it told rightly whether a magnet has a net moment or is an antiferromagnet in 82 of 96, made strong magnets' net moments 14% too large on average, and gave moments to 13 of 22 that have no magnetic order. Its competing phases and elements may have used any of our builds. Put on one zero, their energies agreed within 0.13 meV per atom in nine of ten, but about one magnetic run in fifty ended in another state."}, "notes": ["The moments are spins alone, and a site's is that within a sphere whose radius is about 0.4 of its atom's shortest bond.", "A label such as Mg1 counts that element's sites, in the structure's order.", "Moments that are too large can reverse the polarisation's sign, as they do in iron.", "r²SCAN puts the magnetic metals Cr, Fe and Co too low in energy beside many of their compounds, so one that has been made can seem unstable, most of all where that element is among its competing phases.", "In our tests r²SCAN made most magnetic metals' net moments too large, a few by over half. A weak moment can be several times too large, and even a large one may not be real."], "caution": "Some of these results are doubtful; see the notes after them.", "structure": {"cell": {"a": 7.687, "b": 4.777, "c": 8.511}, "sites": [["Mg", "4c", 0.1888, 0, 0], ["Mg", "4c", 0.3156, 0, 0.3333], ["Co", "4c", 0.2465, 0, 0.6709], ["Co", "4d", 0, 0.2419, 0.2461], ["Ni", "2a", 0, 0, 0.491], ["Ni", "2b", 0.5, 0, 0.8375], ["Ni", "4e", 0.5, 0.2466, 0.0827]], "relaxed_in": "r²SCAN", "starting_structure": "a calculated one from the Materials Project"}, "values": {"magnetic_order": "ferromagnetic", "kind_of_order_is_decided_in_this_method": true, "net_moment_μB_per_formula_unit": 1.99, "magnetisation_T": 0.59, "site_moments_μB": {"Mg1": -0.07, "Mg2": -0.05, "Co1": 1.86, "Co2": 1.78, "Ni1": 0.49, "Ni2": 0.44, "Ni3": 0.44}, "spin_polarisation_at_fermi_level_percent": -42, "list_of_orders": [{"order": "parallel spins", "energy_meV_per_magnetic_atom": 0}, {"order": "spins opposed in none of the Co2–Co2 pairs at 2.32 Å, none of the Co1–Co2 pairs at 2.35 Å, none of the Co1–Co1 pairs at 3.90 Å and all of the Co1–Co2 pairs at 4.24 Å", "energy_meV_per_magnetic_atom": 28}, {"order": "spins opposed in none of the Co2–Co2 pairs at 2.32 Å, none of the Co1–Co2 pairs at 2.35 Å, all of the Co1–Co1 pairs at 3.90 Å and none of the Co1–Co2 pairs at 4.24 Å", "energy_meV_per_magnetic_atom": 30}, {"order": "spins opposed in all of the Co2–Co2 pairs at 2.32 Å, none of the Co1–Co2 pairs at 2.35 Å, all of the Co1–Co1 pairs at 3.90 Å and half of the Co1–Co2 pairs at 4.24 Å", "energy_meV_per_magnetic_atom": 107}]}, "ground_state": {"method": "r²SCAN", "program": "dft", "energy_above_hull_meV_per_atom": 27}, "notes_on_the_results": {"notes": ["By their coarse meshes of k-points, the list's energies can be several meV off.", "The polarisation is averaged over about 0.1 eV, and is negative since it favours the minority spin.", "This is the lowest state found from 16 collinear starts. The list's distances and energies, per Co, are from rougher runs with fewer k-points, on the structure relaxed from parallel spins. With the two compared states relaxed and with the full k-points, the best other state lies 20 meV per Co higher. The list leaves out further states, from +47 up."]}}